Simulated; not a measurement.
{"series": "Ions by the loss of OiPr from As(OiPr)X2, in the gas", "what_changes": "the ligand X", "about": "These values are gathered from the members' own records, and the series may have further members that aren't given here. A pair of members is compared in the methods that have both. The methods disagree on it if two put it in opposite orders, each by more than any stated margin, and it's otherwise too close to tell if one is within that margin. Signs are counted likewise. A percentage is null where the mean size is within the margin. Agreement between methods doesn't show that they're right.", "quantities": [{"quantity": "the threshold at 0 K of dissociative attachment, with the electron on what is lost, in eV", "methods_and_checks": ["A threshold is the least energy that an electron has to bring for the parts at rest, with no barrier or resonance calculated, and a negative one means that the step gives out energy. Single points in PySCF, in a triple-zeta basis with diffuse functions (quadruple zeta for CCSD(T)), on ωB97X-D3(BJ) structures, with a shared spin–orbit shift and, unless the value is vertical, zero-point energy. A member may never have been made. Each ion has the lowest form that any start reached. Other isomers weren't searched for, and may lie lower. Thresholds of attachment aren't checked against measurements."], "members": [{"member": "e⁻ + AsH2(OiPr) → AsH2 + OiPr⁻ (X = H)", "ωB97M-V": 1.1, "PBE0-D3(BJ)": 1.09, "r²SCAN-D4": 0.97, "B2GP-PLYP-D3(BJ)": 1.12, "CCSD(T)": 1.09}, {"member": "e⁻ + AsMe2(OiPr) → AsMe2 + OiPr⁻ (X = Me)", "ωB97M-V": 1.38, "PBE0-D3(BJ)": 1.34, "r²SCAN-D4": 1.25, "B2GP-PLYP-D3(BJ)": 1.39, "CCSD(T)": 1.41}, {"member": "e⁻ + AsCl2(OiPr) → AsCl2 + OiPr⁻ (X = Cl)", "ωB97M-V": 1.51, "PBE0-D3(BJ)": 1.47, "r²SCAN-D4": 1.4, "B2GP-PLYP-D3(BJ)": 1.55, "CCSD(T)": 1.56}], "agreement": {"margin": 0.05, "all methods": {"on_each_member's_sign": {"agree": 3, "disagree": 0}, "on_each_pair's_order": {"agree": 3, "disagree": 0}}, "PBE0-D3(BJ) against ωB97M-V": {"on_each_member's_sign": {"agree": 3, "disagree": 0}, "on_each_pair's_order": {"agree": 3, "disagree": 0}, "mean_difference": -0.03, "mean_absolute_difference_as_percent_of_the_mean_size": 2.3, "mean_absolute_difference_in_changes_between_members_as_percent_of_their_mean_size": 7.3}, "r²SCAN-D4 against ωB97M-V": {"on_each_member's_sign": {"agree": 3, "disagree": 0}, "on_each_pair's_order": {"agree": 3, "disagree": 0}, "mean_difference": -0.123, "mean_absolute_difference_as_percent_of_the_mean_size": 9.3, "mean_absolute_difference_in_changes_between_members_as_percent_of_their_mean_size": 4.9}, "B2GP-PLYP-D3(BJ) against ωB97M-V": {"on_each_member's_sign": {"agree": 3, "disagree": 0}, "on_each_pair's_order": {"agree": 3, "disagree": 0}, "mean_difference": 0.0233, "mean_absolute_difference_as_percent_of_the_mean_size": 1.8, "mean_absolute_difference_in_changes_between_members_as_percent_of_their_mean_size": 7.3}, "CCSD(T) against ωB97M-V": {"on_each_member's_sign": {"agree": 3, "disagree": 0}, "on_each_pair's_order": {"agree": 3, "disagree": 0}, "mean_difference": 0.0233, "mean_absolute_difference_as_percent_of_the_mean_size": 2.3, "mean_absolute_difference_in_changes_between_members_as_percent_of_their_mean_size": 14.6}}}, {"quantity": "the threshold at 0 K of dissociative ionisation, in eV", "methods_and_checks": ["A threshold is the least energy that an electron has to bring for the parts at rest, with no barrier or resonance calculated, and a negative one means that the step gives out energy. Single points in PySCF, in a triple-zeta basis with diffuse functions (quadruple zeta for CCSD(T)), on ωB97X-D3(BJ) structures, with a shared spin–orbit shift and, unless the value is vertical, zero-point energy. A member may never have been made. Each ion has the lowest form that any start reached. Other isomers weren't searched for, and may lie lower. The check that follows covers only the members that are marked as within it. On 16 measured thresholds of dissociative ionisation (of halomethanes, three hydrides and three carbonyls), ωB97M-V is off by a mean of 0.25 eV (2.1%), which passes the limit of 3% that was set beforehand, as do its trends."], "members": [{"member": "e⁻ + AsH2(OiPr) → AsH2⁺ + OiPr + 2 e⁻ (X = H)", "ωB97M-V": 12.13, "PBE0-D3(BJ)": 12.2, "r²SCAN-D4": 12.3, "B2GP-PLYP-D3(BJ)": 12.24, "CCSD(T)": 12.27}, {"member": "e⁻ + AsMe2(OiPr) → AsMe2⁺ + OiPr + 2 e⁻ (X = Me)", "ωB97M-V": 10.87, "PBE0-D3(BJ)": 10.83, "r²SCAN-D4": 10.87, "B2GP-PLYP-D3(BJ)": 11.0, "CCSD(T)": 11.1}, {"member": "e⁻ + AsCl2(OiPr) → AsCl2⁺ + OiPr + 2 e⁻ (X = Cl)", "ωB97M-V": 11.85, "PBE0-D3(BJ)": 11.76, "r²SCAN-D4": 11.73, "B2GP-PLYP-D3(BJ)": 11.93, "CCSD(T)": 12.0}], "agreement": {"margin": 0.05, "all methods": {"on_each_member's_sign": {"agree": 3, "disagree": 0}, "on_each_pair's_order": {"agree": 3, "disagree": 0}}, "PBE0-D3(BJ) against ωB97M-V": {"on_each_member's_sign": {"agree": 3, "disagree": 0}, "on_each_pair's_order": {"agree": 3, "disagree": 0}, "mean_difference": -0.02, "mean_absolute_difference_as_percent_of_the_mean_size": 0.6, "mean_absolute_difference_in_changes_between_members_as_percent_of_their_mean_size": 12.7}, "r²SCAN-D4 against ωB97M-V": {"on_each_member's_sign": {"agree": 3, "disagree": 0}, "on_each_pair's_order": {"agree": 3, "disagree": 0}, "mean_difference": 0.0167, "mean_absolute_difference_as_percent_of_the_mean_size": 0.8, "mean_absolute_difference_in_changes_between_members_as_percent_of_their_mean_size": 23.0}, "B2GP-PLYP-D3(BJ) against ωB97M-V": {"on_each_member's_sign": {"agree": 3, "disagree": 0}, "on_each_pair's_order": {"agree": 3, "disagree": 0}, "mean_difference": 0.107, "mean_absolute_difference_as_percent_of_the_mean_size": 0.9, "mean_absolute_difference_in_changes_between_members_as_percent_of_their_mean_size": 4.0}, "CCSD(T) against ωB97M-V": {"on_each_member's_sign": {"agree": 3, "disagree": 0}, "on_each_pair's_order": {"agree": 3, "disagree": 0}, "mean_difference": 0.173, "mean_absolute_difference_as_percent_of_the_mean_size": 1.5, "mean_absolute_difference_in_changes_between_members_as_percent_of_their_mean_size": 7.1}}}, {"quantity": "the threshold at 0 K of dissociative attachment, with the electron on what remains, in eV", "methods_and_checks": ["A threshold is the least energy that an electron has to bring for the parts at rest, with no barrier or resonance calculated, and a negative one means that the step gives out energy. Single points in PySCF, in a triple-zeta basis with diffuse functions (quadruple zeta for CCSD(T)), on ωB97X-D3(BJ) structures, with a shared spin–orbit shift and, unless the value is vertical, zero-point energy. A member may never have been made. Each ion has the lowest form that any start reached. Other isomers weren't searched for, and may lie lower. Thresholds of attachment aren't checked against measurements."], "members": [{"member": "e⁻ + AsH2(OiPr) → AsH2⁻ + OiPr (X = H)", "ωB97M-V": 1.63, "PBE0-D3(BJ)": 1.55, "r²SCAN-D4": 1.47, "B2GP-PLYP-D3(BJ)": 1.77, "CCSD(T)": 1.7}, {"member": "e⁻ + AsMe2(OiPr) → AsMe2⁻ + OiPr (X = Me)", "ωB97M-V": 2.47, "PBE0-D3(BJ)": 2.4, "r²SCAN-D4": 2.35, "B2GP-PLYP-D3(BJ)": 2.57, "CCSD(T)": 2.54}, {"member": "e⁻ + AsCl2(OiPr) → AsCl2⁻ + OiPr (X = Cl)", "note": "The methods disagree on the spin of AsCl2⁻: the triplet is lower in r²SCAN-D4, by up to 0.04 eV. The relaxed AsCl2⁻ is taken as the singlet in every method.", "ωB97M-V": 1.47, "PBE0-D3(BJ)": 1.44, "r²SCAN-D4": 1.46, "B2GP-PLYP-D3(BJ)": 1.62, "CCSD(T)": 1.59}], "agreement": {"margin": 0.05, "all methods": {"on_each_member's_sign": {"agree": 3, "disagree": 0}, "on_each_pair's_order": {"agree": 2, "disagree": 0, "too_close_to_tell": 1}}, "PBE0-D3(BJ) against ωB97M-V": {"on_each_member's_sign": {"agree": 3, "disagree": 0}, "on_each_pair's_order": {"agree": 3, "disagree": 0}, "mean_difference": -0.06, "mean_absolute_difference_as_percent_of_the_mean_size": 3.2, "mean_absolute_difference_in_changes_between_members_as_percent_of_their_mean_size": 5.0}, "r²SCAN-D4 against ωB97M-V": {"on_each_member's_sign": {"agree": 3, "disagree": 0}, "on_each_pair's_order": {"agree": 2, "disagree": 0, "too_close_to_tell": 1}, "mean_difference": -0.0967, "mean_absolute_difference_as_percent_of_the_mean_size": 5.2, "mean_absolute_difference_in_changes_between_members_as_percent_of_their_mean_size": 15.0}, "B2GP-PLYP-D3(BJ) against ωB97M-V": {"on_each_member's_sign": {"agree": 3, "disagree": 0}, "on_each_pair's_order": {"agree": 3, "disagree": 0}, "mean_difference": 0.13, "mean_absolute_difference_as_percent_of_the_mean_size": 7.0, "mean_absolute_difference_in_changes_between_members_as_percent_of_their_mean_size": 5.0}, "CCSD(T) against ωB97M-V": {"on_each_member's_sign": {"agree": 3, "disagree": 0}, "on_each_pair's_order": {"agree": 3, "disagree": 0}, "mean_difference": 0.0867, "mean_absolute_difference_as_percent_of_the_mean_size": 4.7, "mean_absolute_difference_in_changes_between_members_as_percent_of_their_mean_size": 5.0}}}]}